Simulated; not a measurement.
{"formula": "GdPoCl", "space_group": "P4/nmm", "property": "magnetic ground state among collinear orders", "method": {"name": "r²SCAN+rVV10", "program": "dft", "known_error": "On compounds whose moments are Gd's in our tests, it told rightly whether a magnet has a net moment or is an antiferromagnet in 74 of 88, and gave a net moment to 14 of the 68 antiferromagnets."}, "notes": ["The moments are spins alone, and a site's is that within a sphere whose radius is about 0.4 of its atom's shortest bond.", "The values with spin–orbit coupling rest on a further run, with no atom moved and the spins started along c. All the others leave it out.", "Nearly all the compounds of Po from which the hull is built are copies of like elements' compounds, so a missing competing phase is likelier than usual.", "The ground state's two gaps alone don't show whether spin–orbit coupling has inverted the bands.", "Without spin–orbit coupling, the gap in r²SCAN+rVV10 of a compound of Pb, Bi or Po can be far wider than the real one, as it is in PbTe and Bi₂Te₃.", "With spin–orbit coupling a gap in r²SCAN+rVV10 is usually too narrow, unless the bands are inverted, so it needn't be nearer the real one than the gap without."], "caution": "Some of these results are doubtful; see the notes after them.", "values": {"magnetic_order": "antiferromagnetic", "kind_of_order_is_decided_in_this_method": true, "net_moment_μB_per_formula_unit": 0.0, "site_moments_μB": {"Gd": [7.03, -7.03]}, "with_spin_orbit": {"sizes_of_spin_moments_μB": {"Gd": 6.99}}, "without_it_on_the_same_k_points": {"sizes_of_spin_moments_μB": {"Gd": 7.03}}, "list_of_orders": [{"order": "the ground state's order (spins opposed in half of the Gd–Gd pairs at 4.43 Å, half at 4.92 Å and half at 5.41 Å)", "energy_meV_per_magnetic_atom": -3.4}, {"order": "spins opposed in none of the Gd–Gd pairs at 4.43 Å, none at 4.92 Å and all at 5.41 Å", "energy_meV_per_magnetic_atom": -0.4}, {"order": "parallel spins", "energy_meV_per_magnetic_atom": 0}, {"order": "spins opposed in all of the Gd–Gd pairs at 4.43 Å, half at 4.92 Å and half at 5.41 Å", "energy_meV_per_magnetic_atom": 0.8}]}, "structure": {"origin_choice": 2, "cell": {"a": 4.434, "c": 8.208}, "sites": [["Gd", "2c", 0.25, 0.25, 0.2311], ["Po", "2c", 0.25, 0.25, 0.6337], ["Cl", "2a", 0.75, 0.25, 0]], "relaxed_in": "r²SCAN+rVV10", "starting_structure": "a guess, made by putting other elements into another crystal's structure, with its cell estimated from like compounds, by learned potentials and a fit to DFT's volumes"}, "ground_state": {"method": "r²SCAN+rVV10", "program": "dft", "energy_above_hull_meV_per_atom": 0}, "notes_on_the_results": {"notes": ["By their coarse meshes of k-points, the list's energies can be several meV off.", "Spins are opposed in half of the Gd–Gd pairs at 4.43 Å and in half at 4.92 Å. The spins form (100) layers 2.2 Å apart, two up and two down.", "This is the lowest state found from six collinear starts. The list's distances and energies, per Gd, are from rougher runs with fewer k-points, on the structure relaxed from parallel spins. With the full k-points, and relaxed only where that promised a gain, this state lies 3.3 meV per Gd below parallel spins. Relaxing this order promised next to no gain, so its structure is the one to which the parallel start relaxed. The list leaves out further states, from +1.5 up."]}}